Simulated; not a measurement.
{"formula": "Nb2CAs", "space_group": "P6_3/mmc", "property": "the elastic constants, and the bulk, shear and Young's moduli, in HSE06", "method": {"name": "small strains in HSE06, starting from the crystal as relaxed in HSE06", "program": "dft", "run_in": "HSE06", "as_run": ["The DFT code strained the relaxed crystal in HSE06. Its stresses are corrected for a coarse k-mesh by runs of r²SCAN. r²SCAN has next to no gap there, so a second coarse mesh checks that correction."], "in_general": "The crystal is relaxed in HSE06, with D3 dispersion if its ground state is in HSE06+D3 or has layers, chains or molecules, and strained slightly along each independent direction, in its magnetic order. Each cell's atoms are relaxed on a coarse k-mesh, and r²SCAN's change of stress on a fine one corrects for that, except in magnetic, correlated or nearly gapless insulators. The moduli are Hill's means at 0 K. The DFT code relaxes the crystal and each strained cell's atoms, and gives the stresses. Our own scripts combine them and fit the constants."}, "structure": {"cell": {"a": 3.315, "c": 11.852}, "sites": [["Nb", "4f", "1/3", "2/3", 0.5942], ["C", "2a", 0, 0, 0], ["As", "2c", "1/3", "2/3", 0.25]], "relaxed_in": "HSE06", "starting_structure": "a calculated one from the Materials Project"}, "values": {"bulk_modulus_in_HSE06_in_GPa": 230, "shear_modulus_in_HSE06_in_GPa": 145, "Young's_modulus_in_HSE06_in_GPa": 359}, "notes_on_the_results": {"notes": ["The DFT code strained the relaxed crystal in HSE06. Its stresses are corrected for a coarse k-mesh by runs of r²SCAN. r²SCAN has next to no gap there, so a second coarse mesh checks that correction.", "Elastic constants in GPa (atoms relaxed under strains of about 2%, x along a and y in the plane of a and b): C₁₁ = 381, C₁₂ = 121, C₁₃ = 167, C₃₃ = 402, C₄₄ = 188.", "A polycrystal, by Hill's mean: bulk modulus 230 GPa, shear modulus 145 GPa, Young's modulus 359 GPa, Poisson's ratio 0.24.", "With 243 k-points on the coarse mesh in place of 192, the bulk and shear moduli are 230 and 143 GPa, and single strains' stiffnesses move by up to 2%.", "Held at HSE06's lattice and not its own, and with its atoms relaxed, r²SCAN gives a bulk modulus of 235 GPa and a shear modulus of 136 GPa."], "on_the_method": {"caveats": ["With 243 k-points on the coarse mesh in place of 192, the bulk and shear moduli are 230 and 143 GPa, and single strains' stiffnesses move by up to 2%."]}}, "run_times": {"this_calculation": ["r²SCAN relaxation in a fixed cell for the elastic constants, 5 runs (8 atoms, 2,400 k-points): from 13 s (3 steps) to 73 s (4 steps) on 16 vCPUs, summing to 3.0 min.", "HSE06 relaxation in a fixed cell for the elastic constants, 4 runs (8 atoms, 192 k-points): from 63 s (3 steps) to 5.6 min (5 steps) on 16 vCPUs, summing to 12 min.", "r²SCAN single point for the elastic constants, 10 runs (8 atoms): from 4 s (192 k-points) to 26 s (2,400 k-points) on 4 vCPUs (Intel Xeon), summing to 2.1 min.", "r²SCAN single point for the elastic constants, 2 runs (8 atoms, 2,400 k-points): 17 to 33 s each on 16 vCPUs (AMD EPYC).", "HSE06 single point for the elastic constants, 4 runs (8 atoms, 243 k-points): 38 to 84 s each on 16 vCPUs, summing to 4.3 min.", "Together these used 5.6 vCPU-hours."]}}